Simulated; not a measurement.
{"formula": "SrLaCo2Si2", "space_group": "P4mm", "property": "Bader charges", "method": {"name": "r²SCAN, with Bader's analysis of the density", "program": "our DFT code", "known_error": "In our tests on over 100 crystals, our DFT code's and VASP's mean charges of an element differed by 0.01 e in the median, and by about 0.3 e at most, in perchlorates, where our DFT code's match a calculation with all the electrons."}, "notes": ["A Bader charge is not an oxidation state: in a salt it's usually smaller, and in an alloy it also counts how the atoms share the space.", "Our own script averages the atoms' charges, and gives any maximum of the density on a bond between two like atoms of a non-metal or metalloid to those atoms.", "Electrons between the atoms, as in an electride, count as an atom's unless the density has a maximum there.", "The remaining notes are on the crystal's structure and ground state.", "r²SCAN puts the magnetic metals Cr, Fe and Co too low in energy beside many of their compounds, so one that has been made can seem unstable, most of all where that element is among its competing phases."], "caution": "The crystal's structure or ground state is in some doubt; see the notes after the results.", "values": {"mean_charges_e": {"Sr": 1.23, "La": 1.05, "Co": -0.62, "Si": -0.52}, "mean_basin_volumes_Å3": {"Sr": 23.8, "La": 34.1, "Co": 14.2, "Si": 23.7}}, "structure": {"cell": {"a": 3.881, "c": 8.866}, "sites": [["Sr", "1a", 0, 0, 0], ["La", "1b", 0.5, 0.5, 0.4082], ["Co", "2c", 0.5, 0, 0.6925], ["Si", "1a", 0, 0, 0.5634], ["Si", "1b", 0.5, 0.5, 0.822]], "relaxed_in": "r²SCAN", "starting_structure": "a calculated one from the Open Quantum Materials Database"}, "ground_state": {"method": "r²SCAN", "program": "our DFT code", "energy_above_hull_meV_per_atom": 43, "magnetic_order": "none"}, "notes_on_the_results": {"notes": ["The remaining notes are on the crystal's structure and ground state.", "The crystal's relaxation moved far from the starting structure."]}, "run_times": {"this_property": ["Our DFT code, r²SCAN single point with Bader charges (6 atoms, 648 k-points): 48 s on 4 vCPUs (Intel Xeon)."]}}